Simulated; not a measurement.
{"formula": "Ca3Ag2Ga4", "space_group": "C2/m", "property": "Bader charges", "method": {"name": "r²SCAN, with Bader's analysis of the density", "program": "our DFT code", "known_error": "In our tests on over 100 crystals, our DFT code's and VASP's mean charges of an element differed by 0.01 e in the median, and by about 0.3 e at most, in perchlorates, where our DFT code's match a calculation with all the electrons."}, "notes": ["A Bader charge is not an oxidation state: in a salt it's usually smaller, and in an alloy it also counts how the atoms share the space.", "Our own script averages the atoms' charges, and gives any maximum of the density on a bond between two like atoms of a non-metal or metalloid to those atoms.", "Electrons between the atoms, as in an electride, count as an atom's unless the density has a maximum there."], "structure": {"cell": {"a": 10.818, "b": 4.518, "c": 8.698, "beta": 113.13}, "sites": [["Ca", "2a", 0, 0, 0], ["Ca", "4i", 0.3204, 0, 0.3494], ["Ag", "4i", 0.4062, 0, 0.736], ["Ga", "4i", 0.0189, 0, 0.3629], ["Ga", "4i", 0.2559, 0, 0.9222]], "relaxed_in": "r²SCAN", "starting_structure": "a calculated one from the Alexandria database"}, "values": {"mean_charges_e": {"Ca": 1.37, "Ag": -0.85, "Ga": -0.6}, "mean_basin_volumes_Å3": {"Ca": 14.1, "Ag": 27.3, "Ga": 24.6}}, "ground_state": {"method": "r²SCAN", "program": "our DFT code", "energy_above_hull_meV_per_atom": 22, "magnetic_order": "none"}, "run_times": {"this_property": ["Our DFT code, r²SCAN single point with Bader charges (9 atoms, 480 k-points): 15 s on 16 vCPUs (AMD EPYC)."]}}